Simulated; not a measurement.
{"formula": "K3AuPb4", "space_group": "Pmmn", "property": "relaxed structure and formation energy", "method": {"name": "r²SCAN", "program": "our DFT code", "known_error": "On alloys and other crystals with few anions or none in our tests, it missed measured formation enthalpies by 0.05 eV per atom and volumes by 1.5% on average. Its competing phases and elements may have used any of our builds. Put on one zero, their energies agreed within 0.13 meV per atom in nine of ten, but about one magnetic run in fifty ended in another state."}, "notes": ["A learned potential took the relaxation's first steps, and DFT finished it. No distortion of lower symmetry was looked for, except any that an order of spins or orbitals brings, so the crystal may be unstable against one.", "The values with spin–orbit coupling rest on a further run, with no atom moved. All the others leave it out. In our tests on six compounds, our DFT code and VASP differed by 0.01 eV per atom on average in the coupling's effect on the formation energy.", "The hull is built from a list of measured and predicted phases of these elements, in the same method. Most of those were relaxed by a learned potential and then loosely by DFT, which in a few left the potential's cell as it was.", "In our tests the cohesive energies of 22 transition metals missed by 0.4 eV per atom on average, and a compound carries its elements' errors in proportion.", "Without spin–orbit coupling, which lowers free atoms of Tl, Pb, Bi and Po, the cohesive energy is too high.", "A label such as K1 counts that element's sites, in the structure's order.", "The formation energy is relative to bcc K, fcc Au and fcc Pb.", "Our list of phases has no other structure of this formula, so none was compared.", "Without spin–orbit coupling, the gap in r²SCAN of a compound of Pb, Bi or Po can be far wider than the real one, as it is in PbTe and Bi₂Te₃."], "caution": "Some of these results are doubtful; see the notes after them.", "structure": {"origin_choice": 2, "cell": {"a": 6.978, "b": 12.757, "c": 6.842}, "sites": [["K", "2a", 0.25, 0.25, 0.057], ["K", "4e", 0.25, -0.001, 0.6725], ["Au", "2b", 0.25, 0.75, 0.8158], ["Pb", "4e", 0.25, 0.622, 0.1659], ["Pb", "4f", 0.5136, 0.25, 0.5364]], "relaxed_in": "r²SCAN", "before_relaxation": {"source": "a calculated one, made by putting other elements into a structure from the Materials Project or the Crystallography Open Database and relaxing it with the learned potential PET-OMat", "space_group": "Pmmn", "origin_choice": 2, "cell": {"a": 7.132, "b": 12.82, "c": 7.03}, "sites": [["K", "2a", 0.25, 0.25, 0.0614], ["K", "4e", 0.25, 0.0003, 0.6648], ["Au", "2b", 0.25, 0.75, 0.8086], ["Pb", "4e", 0.25, 0.6211, 0.1589], ["Pb", "4f", 0.5198, 0.25, 0.5426]]}}, "values": {"formation_energy_eV_per_atom": -0.362, "energy_above_hull_meV_per_atom": 0, "cohesive_energy_eV_per_atom": 2.52, "band_gap_eV": 0.37, "gap_is_direct": false, "least_direct_gap_eV": 0.47, "density_g_per_cm3": 6.23, "volume_Å3_per_atom": 38.06, "magnetic_order": "none", "formation_energy_with_spin_orbit_eV_per_atom": -0.376, "band_gap_with_spin_orbit_eV": 0.4, "least_direct_gap_with_spin_orbit_eV": 0.57, "dimensions_of_bonding": 3, "is_polar": false, "nearest_neighbours_Å": {"Au–Pb": 2.9, "K–Au": 3.32}, "neighbours": {"K1": "2 Au at 3.60 Å, 8 Pb (2 at 3.76, 2 at 4.01 and 4 at 4.14 Å) and 2 K at 4.14 Å [2 more Pb at 4.80 Å]", "K2": "1 Au at 3.32 Å, 8 Pb at 3.71 to 3.98 Å and 3 K (1 at 4.14 and 2 at 4.21 Å)", "Au": "4 Pb (2 at 2.90 and 2 at 2.92 Å) and 4 K (2 at 3.32 and 2 at 3.60 Å)", "Pb1": "1 Au at 2.90 Å, 3 Pb (2 at 3.09 and 1 at 3.27 Å) and 6 K at 3.71 to 4.14 Å [1 more K at 4.80 Å]", "Pb2": "1 Au at 2.92 Å, 4 Pb (2 at 3.09, 1 at 3.30 and 1 at 3.68 Å) and 6 K at 3.76 to 4.01 Å"}, "lowest_mixture_of_other_formulas": [{"formula": "KPb", "space_group": "I4_1/acd", "share_of_atoms": 0.5, "formation_energy_eV_per_atom": -0.368, "structure_is_from": "the Materials Project"}, {"formula": "KAuPb2", "space_group": "Cmcm", "share_of_atoms": 0.5, "formation_energy_eV_per_atom": -0.308, "structure_is_from": "OQMD"}], "energy_above_that_mixture_meV_per_atom": -24}, "notes_on_the_results": {"notes": ["With a gap as narrow as this crystal's, r²SCAN can put the wrong valley lowest, as it does in Ge.", "The relaxed crystal is itself among the listed phases, one built by analogy with a form of K₃AuSn₄.", "No moments survive from a start with parallel spins.", "The band gap is indirect, from the zone-boundary point k = (0.5, 0.5, 0.5) to the zone-boundary point k = (0.5, 0.5, 0). The least direct gap lies at the zone-boundary point k = (0.5, 0.5, 0). Here k is in the reciprocal axes of the conventional cell.", "Spin–orbit coupling changes the gap by at most a third, and on average narrows the direct gaps by under a third of the least one, so the bands are taken not to be inverted by it."]}, "run_times": {"relaxation_and_ground_state": ["The learned potential PET-MAD, first guess at the structure, which DFT may not use (16 atoms): 13 s on 4 vCPUs (Intel Xeon).", "Our DFT code, r²SCAN single point, 3 runs (16 atoms): from 14 s (18 k-points) to 29 s (18 k-points, spin-polarised) on 4 vCPUs (Intel Xeon), summing to 68 s.", "Our DFT code, r²SCAN relaxation, 2 runs (16 atoms): 35 s (36 k-points, 7 steps) and 63 s (64 k-points, 4 steps) on 4 vCPUs.", "Our DFT code, r²SCAN single point with band energies, 2 runs (16 atoms, 48 k-points): 58 s (bands at 31 k-points) and 89 s (bands at 70 k-points) on 4 vCPUs (Intel Xeon 6975P-C).", "Our DFT code, r²SCAN+SOC single point with band energies (16 atoms, 18 k-points, bands at 10 k-points): 64 s on 4 vCPUs (Intel Xeon 6975P-C).", "Our DFT code, r²SCAN+SOC single point with band energies (16 atoms, 18 k-points, with a search for the band edges over many further k-points): 38 s on 16 vCPUs (Intel Xeon).", "Together these used 36 vCPU-minutes."]}}